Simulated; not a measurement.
{"formula": "PtAs", "space_group": "P-3m1", "property": "electric field gradients and quadrupole couplings", "method": {"name": "r²SCAN", "program": "dft", "known_error": "In our tests on 74 crystals, 83 quadrupole couplings of various elements lay typically 10% from the measured ones, and within 25% four times in five, though small ones can be far off."}, "notes": ["The gradients are for atoms at rest. Vzz is the tensor's principal value of largest size. A coupling is the size of eQVzz/h, for the isotope's tabulated quadrupole moment Q (Stone, IAEA, INDC(NDS)-0833, 2021).", "Spin–orbit coupling is left out, which can move the gradients at and beside Pt. In our tests it moved some heavy elements' by next to nothing, and Bi's in Bi₂Se₃ by over half."], "values": {"sites": {"Pt": {"Vzz_1e21_V_per_m2": null}, "As": {"Vzz_1e21_V_per_m2": 9.84, "asymmetry": 0.0, "Vzz_axis": "along c (towards a neighbouring As)", "isotope": "75As", "quadrupole_coupling_size_MHz": 74.0, "highest_NQR_line_MHz": 37.0}}}, "structure": {"cell": {"a": 3.837, "c": 6.083}, "sites": [["Pt", "2d", "1/3", "2/3", 0.1365], ["As", "2c", 0, 0, 0.2938]], "relaxed_in": "r²SCAN", "starting_structure": "a calculated one from the Alexandria database"}, "ground_state": {"method": "r²SCAN", "program": "dft", "energy_above_hull_meV_per_atom": 54, "magnetic_order": "none"}, "notes_on_the_results": {"notes": ["In 10²¹ V/m², Vzz comes out as −1.54 (asymmetry 0.00) at Pt. That isn't given as a value, since it's what is left of large parts that cancel, on which our codes have disagreed.", "By Löwdin's projections, As's p orbital along the axis of Vzz holds 1.02 electrons, and the two across it 1.17 each on average. These counts move charge from anions to cations, so they compare only between sites with like neighbours, and to about 0.03 electron. In our tests an imbalance of under 0.2 electron followed the gradient poorly."]}, "run_times": {"this_property": ["r²SCAN single point with electric field gradients, 2 runs (4 atoms): 10 s (6,174 k-points) and 15 s (15,979 k-points) on 16 vCPUs (AMD EPYC).", "r²SCAN single point (4 atoms, 3,179 k-points): 21 s on 4 vCPUs (AMD EPYC).", "Together these used 8.1 vCPU-minutes."]}}